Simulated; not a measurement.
{"film": "amorphous AlN", "guest": "Ga", "method": "Plane-wave PAW DFT in our DFT code, at Γ, in fixed periodic cells with one added atom of the guest. Many starts were proposed by a learned potential, and r²SCAN found every structure here, with a cutoff of 330 eV, coarse grids and a held total spin. Energies are single points at those structures, with a free spin and the program's search for lower electronic states, in r²SCAN, r²SCAN+rVV10 and PBEsol at 570 eV, and in HSE06 and DD-PBE0 at 510 eV. (The cutoffs are smooth, and the program's warnings quote their upper ends, 10% higher.) Another method may prefer another site, spin or path than r²SCAN's. DD-PBE0 is PBE0 with 1/ε∞ of exact exchange, here 0.23. A full shell with a wide gap was tested for a magnetic state only in r²SCAN. There is no spin–orbit coupling, and no thermal or zero-point term. A cell's highest filled and lowest empty Kohn–Sham levels are given where they lie at the guest, shifted for its images, which can put them outside the gap.", "cells": "The film is modelled by 6 periodic cells, with no surface, which were chosen from 12 for a low energy and a wide gap. First the learned potential PET-MAD-S 1.6 quenched them from the melt at a median rate of about 100 K/ps, with springs to keep hot anions from pairing. r²SCAN, in an earlier build of our DFT code, then aged each by keeping whichever of over 100 local disturbances lowered it, and r²SCAN+rVV10 relaxed it to zero stress. This record uses 3 of them.", "check_against_measurements": "We found no measured energy of solution or charge level to check these against. Ten ions' bonds in silica, two silicate glasses and As₂Se₃ were a mean of 3.7% from those in X-ray absorption, and mostly too long, which missed our mark of 3%. The measured ions have compensating charges nearby, which these lack, and six are in a glass of another composition.", "known_errors": "Cells scatter by a median 0.14 eV, and in 10 trials another seed's first search moved the stablest energy by a mean of 0.15 eV (each about 6% of a typical one), and at worst by 0.65 eV. In cells four times as large, 9 energies at charge +1 moved by a mean of 0.02 eV (about 1%), 16 at +2 by 0.10 eV (2%), and 10 at higher charges by 0.25 eV (5%), and at worst by 0.53 eV. About a tenth of charged sites have a potential that is centred away from the guest, and can be further off. VASP's r²SCAN, at the same structures, differed from 21 energies of solution by a mean of 0.04 eV (1.5%). A search twice as hard found a site over 0.1 eV lower for 16 of 81 charges, and ended that much higher for 3. Real films have rarer and deeper sites, and other defects, than a few small cells do, and their density may differ.", "film_alone": {"atoms_in_a_cell": {"Al": 54, "N": 54}, "density_g_per_cm3": 3.11, "r²SCAN_permittivity_at_Γ_as_a_median_of_three_cells": {"static": 9.71, "optical": 4.26}, "gap_at_Γ_eV": {"r²SCAN": 2.81, "r²SCAN+rVV10": 2.77, "PBEsol": 2.27, "HSE06": 3.54, "DD-PBE0": 4.12}}, "definitions": "An energy of solution is that of moving one atom from its own crystal (orthorhombic (α) Ga, relaxed in each semilocal method on a dense mesh), or from the vacuum, to the lowest site found in a cell. Any electrons go to or from the middle of that method's gap. A real contact sets another Fermi level, and each eV higher adds the charge × 1 eV, so a negative energy needn't mean that the metal dissolves. A charge is the whole cell's, and needn't be the guest's oxidation state. Its images are corrected by Kumagai and Oba's scheme. Charges from 0 to +3 were tried. A learned potential relaxed over 100 starts in a cell, in its voids and its bonds, and at each charge r²SCAN relaxed the lowest few and some others. The guest replaces no atom, so a slow reaction with the film could end lower. A charge has values only if r²SCAN leaves no loose electron, hole or spin in the film in at least half of the cells, though the film's own bonds may take up or give a pair of electrons. A level under 0 or over the gap lies in a band. Two of the film's atoms count as bonded up to 0.33 Å over their covalent radii's sum, unless both are Si, Ge, B or P and they share two or more N, O or C neighbours. A bond is listed as broken or made only if their distance also changes by over 0.5 Å, and a metal's contacts with metals, Si or Ge aren't listed.", "stablest_charge_at_mid-gap": {"r²SCAN": "+1", "r²SCAN+rVV10": "+1", "PBEsol": "+1", "HSE06": "+1", "DD-PBE0": "+1"}, "its_mean_energy_of_solution_eV": {"from_its_crystal": {"r²SCAN": 1.21, "r²SCAN+rVV10": 1.07, "PBEsol": 0.86}, "from_the_free_atom": {"r²SCAN": -1.63, "r²SCAN+rVV10": -1.96, "PBEsol": -2.2, "HSE06": -1.75, "DD-PBE0": -1.72}}, "references'_moments_μB": {"the_free_atom": 1.0}, "mean_charge_levels_over_the_valence_edge_eV": {"r²SCAN": {"+3/+1": 0.82, "+1/0": 2.19}, "r²SCAN+rVV10": {"+3/+1": 0.83, "+1/0": 2.16}, "PBEsol": {"+3/+1": 0.7, "+1/0": 1.99}, "HSE06": {"+3/+1": 1.46, "+1/0": 2.86}, "DD-PBE0": {"+3/+1": 1.74, "+1/0": 3.14}}, "methods_agree_on": {"the_stablest_charge": true, "the_sign_from_its_crystal": true, "the_sign_from_the_free_atom": true}, "by_charge": {"0": {"mean_from_its_crystal_eV": {"r²SCAN": 2.0, "r²SCAN+rVV10": 1.85, "PBEsol": 1.72}, "mean_from_the_free_atom_eV": {"r²SCAN": -0.84, "r²SCAN+rVV10": -1.18, "PBEsol": -1.34, "HSE06": -0.66, "DD-PBE0": -0.64}, "r²SCAN_lowest_sites": {"cell 1": {"from_its_crystal_eV": 1.51, "film's_bonds_changed": {"broken": {"Al–N": 4}, "made": {"Al–N": 4}}, "neighbours_Å": "N 1.96, N 2.08, Al 2.47, Al 2.70", "guest's_Bader_charge_e": -0.07, "cell's_moment_μB": 1.0, "guest's_Hirshfeld_moment_μB": 0.32, "highest_filled_level": {"over_the_film's_valence_edge_eV": 1.62, "share_on_the_guest": 0.33}, "lowest_empty_level": {"over_the_film's_valence_edge_eV": 2.84, "share_on_the_guest": 0.31}}, "cell 2": {"from_its_crystal_eV": 2.17, "film's_bonds_changed": {"broken": {"Al–N": 2}, "made": {"Al–N": 1}}, "neighbours_Å": "N 1.91, N 2.02, N 2.37, Al 2.40, Al 2.88", "guest's_Bader_charge_e": 0.4, "cell's_moment_μB": 1.0, "atoms_within_3.6_Å_of_the_guest_xyz": "N -0.82 0.39 1.68; N 0.12 1.57 -1.25; N 2.34 0.13 0.32; Al 1.76 -1.43 -0.79; Al 1.95 1.80 -0.40; Al -2.57 -0.12 0.93; Al -0.18 -1.09 2.60; Al 0.32 0.39 -2.78; Al -0.93 -2.71 0.22; Al -1.46 2.51 -0.67; N -2.51 -1.63 -0.30; N 0.62 -2.95 -0.84; N 2.01 -0.49 -2.44; Al -0.84 2.16 2.33; N -2.95 1.53 0.07; N 1.59 -1.73 2.38; N -0.86 -1.10 -3.15; Al 2.66 -0.28 2.19; Al -2.51 -1.13 -2.13; N -0.98 -2.64 2.09; N -0.70 3.37 0.87"}, "cell 3": {"from_its_crystal_eV": 2.31, "film's_bonds_changed": {"broken": {"Al–N": 3}, "made": {"Al–N": 2}}, "neighbours_Å": "N 1.99, N 2.07, Al 2.48, Al 2.69", "guest's_Bader_charge_e": -0.09, "cell's_moment_μB": 1.0, "guest's_Hirshfeld_moment_μB": 0.33, "highest_filled_level": {"over_the_film's_valence_edge_eV": 1.59, "share_on_the_guest": 0.33}, "atoms_within_3.6_Å_of_the_guest_xyz": "N -0.62 1.89 0.04; N 1.49 -1.17 -0.83; Al -1.46 -1.38 -1.46; Al -1.89 -1.41 1.30; Al 0.46 -2.68 -0.29; Al 1.34 -0.17 -2.48; N 0.31 1.34 -2.56; N -0.32 -2.59 1.39; Al 0.29 2.56 1.47; Al -2.38 1.65 0.77; Al 0.36 2.73 -1.37; N -2.38 0.24 2.13; Al 3.03 -1.10 0.26; Al 1.79 0.42 2.78; N -2.93 -1.61 -0.26; N 2.02 2.01 1.86; N 0.27 -0.40 3.44; Al 0.91 -1.99 2.70; N 2.58 -1.11 2.11; Al -1.41 1.19 -3.05; N -2.28 -0.39 -2.71"}}}, "+1": {"mean_from_its_crystal_eV": {"r²SCAN": 1.21, "r²SCAN+rVV10": 1.07, "PBEsol": 0.86}, "mean_from_the_free_atom_eV": {"r²SCAN": -1.63, "r²SCAN+rVV10": -1.96, "PBEsol": -2.2, "HSE06": -1.75, "DD-PBE0": -1.72}, "r²SCAN_lowest_sites": {"cell 1": {"from_its_crystal_eV": 1.0, "charge_correction_in_that_eV": 0.09, "film's_bonds_changed": {"broken": {"Al–N": 4}, "made": {"Al–N": 5}}, "neighbours_Å": "N 1.93, N 1.99, Al 2.48", "guest's_Bader_charge_e": 0.47, "cell's_moment_μB": 0, "lowest_empty_level": {"over_the_film's_valence_edge_eV": 2.45, "share_on_the_guest": 0.38}}, "cell 2": {"from_its_crystal_eV": 1.23, "charge_correction_in_that_eV": 0.14, "film's_bonds_changed": {"broken": {"Al–N": 1}, "made": {"Al–N": 1}}, "neighbours_Å": "N 1.90, N 2.02, N 2.37, Al 2.39, Al 2.93", "guest's_Bader_charge_e": 0.41, "cell's_moment_μB": 0, "highest_filled_level": {"over_the_film's_valence_edge_eV": 0.32, "share_on_the_guest": 0.29}, "atoms_within_3.6_Å_of_the_guest_xyz": "N -0.83 0.34 1.68; N 0.12 1.59 -1.24; N 2.34 0.15 0.35; Al 1.78 -1.37 -0.83; Al 1.97 1.82 -0.37; Al -2.58 -0.15 0.93; Al 0.30 0.37 -2.76; Al -0.18 -1.14 2.60; Al -1.00 -2.74 0.23; Al -1.49 2.48 -0.68; N -2.54 -1.66 -0.30; N 0.65 -2.97 -0.73; N 2.00 -0.49 -2.46; Al -0.86 2.12 2.34; N -2.97 1.49 0.07; N 1.59 -1.86 2.35; N -0.87 -1.13 -3.13; Al 2.65 -0.38 2.19; Al -2.53 -1.15 -2.13; N -0.76 3.33 0.88; N -1.01 -2.69 2.10"}, "cell 3": {"from_its_crystal_eV": 1.41, "charge_correction_in_that_eV": 0.2, "film's_bonds_changed": {"broken": {"Al–N": 3}, "made": {"Al–N": 2}}, "neighbours_Å": "N 1.89, N 2.02, N 2.13, Al 2.38, Al 3.00", "guest's_Bader_charge_e": 0.38, "cell's_moment_μB": 0, "highest_filled_level": {"over_the_film's_valence_edge_eV": -0.26, "share_on_the_guest": 0.18}}}}, "+2": {"mean_from_its_crystal_eV": {"r²SCAN": 2.42, "r²SCAN+rVV10": 2.24, "PBEsol": 1.94}, "mean_from_the_free_atom_eV": {"r²SCAN": -0.42, "r²SCAN+rVV10": -0.79, "PBEsol": -1.13, "HSE06": -0.72, "DD-PBE0": -0.7}, "r²SCAN_lowest_sites": {"cell 1": {"from_its_crystal_eV": 2.5, "charge_correction_in_that_eV": 0.57, "film's_bonds_changed": {"broken": {"Al–N": 3}, "made": {"Al–N": 4}}, "neighbours_Å": "N 1.90, N 1.90, N 1.99, N 2.05", "guest's_Bader_charge_e": 1.6, "cell's_moment_μB": 1.0, "atoms_within_3.6_Å_of_the_guest_xyz": "N 0.50 -1.83 -0.14; N -0.56 0.54 1.74; N 1.11 1.62 -0.31; N -1.41 0.70 -1.31; Al 0.16 2.22 1.28; Al -0.70 2.37 -1.05; Al -1.17 -2.56 0.01; Al 2.81 0.64 0.04; Al 0.76 -0.38 2.76; Al 1.42 -1.86 -1.76; Al -1.34 -0.78 -2.52; N 2.36 0.22 1.85; Al -3.08 0.47 -0.47; N 2.79 -0.59 -1.37; N -2.27 -2.01 -1.51; Al 1.68 -2.79 1.06; N 0.32 -1.34 -3.14; Al -2.24 1.06 2.42; N -1.08 3.34 0.46"}, "cell 2": {"from_its_crystal_eV": 1.94, "charge_correction_in_that_eV": 0.66, "film's_bonds_changed": {"broken": {"Al–N": 1}, "made": {"Al–N": 1}}, "neighbours_Å": "N 1.86, N 1.93, N 2.12, Al 2.52", "guest's_Bader_charge_e": 0.95, "cell's_moment_μB": 1.0, "guest's_Hirshfeld_moment_μB": 0.31, "highest_filled_level": {"over_the_film's_valence_edge_eV": -0.13, "share_on_the_guest": 0.31}, "lowest_empty_level": {"over_the_film's_valence_edge_eV": 1.11, "share_on_the_guest": 0.29}, "atoms_within_3.6_Å_of_the_guest_xyz": "N -0.95 0.19 1.58; N -0.02 1.40 -1.33; N 2.11 0.00 0.23; Al 1.74 -1.53 -1.00; Al 1.86 1.74 -0.51; Al -2.70 -0.27 0.81; Al -0.33 -1.28 2.53; Al 0.17 0.27 -2.90; Al -1.64 2.35 -0.79; Al -1.15 -2.90 0.15; N 0.50 -2.98 -0.82; Al -0.99 2.00 2.24; N -2.62 -1.78 -0.41; N 1.87 -0.60 -2.58; Al 2.51 -0.50 2.10; N 1.46 -1.97 2.25; N -3.10 1.37 -0.04; N -0.88 3.20 0.76; N -1.00 -1.22 -3.22"}, "cell 3": {"from_its_crystal_eV": 2.81, "charge_correction_in_that_eV": 0.79, "film's_bonds_changed": {"broken": {"Al–N": 3}, "made": {"Al–N": 2}}, "neighbours_Å": "N 1.84, N 1.94, N 2.05, Al 2.51", "guest's_Bader_charge_e": 0.89, "cell's_moment_μB": 1.0, "guest's_Hirshfeld_moment_μB": 0.23, "lowest_empty_level": {"over_the_film's_valence_edge_eV": 0.35, "share_on_the_guest": 0.22}, "atoms_within_3.6_Å_of_the_guest_xyz": "N -0.63 1.60 0.67; N 1.34 -1.36 -0.33; N 0.23 0.97 -1.79; Al -1.51 -1.70 -1.07; Al 1.38 -0.47 -2.08; Al 0.35 2.56 -0.82; Al 0.41 -2.96 0.22; Al -1.42 0.97 -2.58; Al -2.44 1.43 1.32; Al 0.28 2.33 2.05; Al -1.98 -1.65 1.86; N -2.29 -0.61 -2.23; N -0.37 -2.71 1.86; Al 3.00 -1.33 0.76; N -2.86 -1.80 0.21; N -2.38 0.02 2.64; N 2.01 1.78 2.34"}}}, "+3": {"mean_from_its_crystal_eV": {"r²SCAN": 2.38, "r²SCAN+rVV10": 2.19, "PBEsol": 1.73}, "mean_from_the_free_atom_eV": {"r²SCAN+rVV10": -0.84, "PBEsol": -1.34, "HSE06": -1.12, "DD-PBE0": -1.09}, "r²SCAN_lowest_sites": {"cell 1": {"from_its_crystal_eV": 2.41, "charge_correction_in_that_eV": 1.29, "film's_bonds_changed": {"broken": {"Al–N": 3}, "made": {"Al–N": 4}}, "neighbours_Å": "N 1.90, N 1.92, N 2.00, N 2.04", "guest's_Bader_charge_e": 1.61, "cell's_moment_μB": 0, "atoms_within_3.6_Å_of_the_guest_xyz": "N 0.51 -1.82 -0.18; N -0.52 0.55 1.76; N 1.12 1.62 -0.34; N -1.39 0.68 -1.32; Al 0.18 2.23 1.26; Al -0.72 2.36 -1.08; Al -1.16 -2.56 -0.03; Al 2.80 0.65 0.03; Al 0.81 -0.40 2.74; Al 1.44 -1.83 -1.79; Al -1.32 -0.78 -2.55; N 2.39 0.24 1.84; Al -3.08 0.46 -0.52; N 2.81 -0.58 -1.38; N -2.26 -2.02 -1.57; Al 1.68 -2.79 1.01; Al -2.23 1.07 2.38; N 0.37 -1.30 -3.20; N -1.07 3.34 0.44"}, "cell 2": {"charge_correction_in_that_eV": 0.99, "film's_bonds_changed": {"broken": {"Al–N": 6}, "made": {"Al–N": 7}}, "neighbours_Å": "N 1.92, N 1.95, N 2.02, N 2.05", "guest's_Bader_charge_e": 1.6, "cell's_moment_μB": 0}, "cell 3": {"from_its_crystal_eV": 3.16, "charge_correction_in_that_eV": 1.13, "film's_bonds_changed": {"broken": {"Al–N": 6}, "made": {"Al–N": 5}}, "neighbours_Å": "N 1.91, N 1.93, N 2.06, N 2.11", "guest's_Bader_charge_e": 1.6, "cell's_moment_μB": 0, "atoms_within_3.6_Å_of_the_guest_xyz": "N 1.57 -0.16 -1.08; N 0.14 -1.28 1.44; N -1.09 -1.18 -1.28; N -0.42 1.54 1.38; Al 0.27 0.23 2.52; Al 0.37 -0.78 -2.42; Al -1.57 -1.78 1.35; Al -0.50 2.94 0.20; Al -2.88 1.03 -0.22; N -1.72 2.34 -1.09; N -2.89 -0.38 1.14; Al 1.05 -2.82 1.02; Al 2.81 1.27 -1.26; Al 3.03 -1.36 -0.56; N 2.08 0.36 2.68; Al -1.20 -3.10 -1.03; N -0.07 0.73 -3.44"}}}}, "doubts": ["Some of these results are doubtful; see the notes after them."], "notes_on_the_results": {"doubts": ["At charge 0 in cell 2, in PBEsol, an electron lies in the film, away from the guest.", "At charge 0 in cell 2, in r²SCAN, r²SCAN+rVV10, HSE06 and DD-PBE0, much of the spin lies in the film, away from the guest.", "At charge +2 in cell 1, in r²SCAN, r²SCAN+rVV10 and PBEsol, an electron lies in the film, away from the guest.", "At charge +2 in cell 1, in HSE06 and DD-PBE0, much of the spin lies in the film, away from the guest."]}, "run_times": ["the guest's starting places, by geometry alone, 3 runs: 6 to 7 s each on 4 vCPUs (AMD EPYC, Intel Xeon).", "relaxations with a learned potential, and not DFT, 24 runs (109 atoms): 4 to 18 s each on one shared H100.", "relaxations at each charge, in r²SCAN at the searches' cutoff, in our DFT code, 3 runs (109 atoms): 954 to 2,081 s each on 8 vCPUs (Intel Xeon).", "single points in r²SCAN, then r²SCAN+rVV10, then PBEsol, with the search for lower states, in our DFT code, 15 runs (108 to 109 atoms): 38 to 949 s each on 8 vCPUs (AMD EPYC, Intel Xeon).", "single points in HSE06, then DD-PBE0, with the search for lower states, in our DFT code, 3 runs (108 atoms): 12 to 17 s each on one H200.", "single points in HSE06, then DD-PBE0, with the search for lower states, in our DFT code, 12 runs (109 atoms): 14 to 45 s each on one H100.", "relaxations of the film with the guest taken out, in r²SCAN at the searches' cutoff, in our DFT code, 3 runs (108 atoms): 405 to 954 s each on 4 vCPUs (Intel Xeon).", "single points in r²SCAN, with the search for lower states, in our DFT code, 3 runs (108 atoms): 141 to 410 s each on 8 vCPUs (Intel Xeon).", "the free atom in r²SCAN, in our DFT code (1 atoms): 166 s on 8 vCPUs (AMD EPYC).", "the free atom in r²SCAN+rVV10, in our DFT code (1 atoms): 173 s on 8 vCPUs (AMD EPYC).", "the free atom in PBEsol, in our DFT code (1 atoms): 154 s on 8 vCPUs (AMD EPYC).", "the free atom in HSE06, in our DFT code (1 atoms): 164 s on 8 vCPUs (AMD EPYC).", "the free atom in DD-PBE0, in our DFT code (1 atoms): 427 s on 8 vCPUs (AMD EPYC).", "the guest's own crystal, relaxed in r²SCAN, in our DFT code (4 atoms): 36 s on 8 vCPUs (AMD EPYC).", "the guest's own crystal, relaxed in r²SCAN+rVV10, in our DFT code (4 atoms): 31 s on 8 vCPUs (AMD EPYC).", "the guest's own crystal, relaxed in PBEsol, in our DFT code (4 atoms): 22 s on 8 vCPUs (AMD EPYC)."]}